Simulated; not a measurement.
{"formula": "Y6Sb5Te", "space_group": "C2/m", "property": "Mössbauer parameters", "of": {"nucleus": "121Sb"}, "method": {"name": "r²SCAN+rVV10", "program": "dft", "known_error": "In our tests its isomer shifts missed 16 measured ones by 0.5 mm/s on average, and its quadrupole couplings missed 83 measured ones of various elements, three of them Sb's, by 10% in the median."}, "notes": ["The parameters are for atoms at rest. Velocities are for the γ ray of 37.13 keV. The coupling is eQVzz, for the ground level's tabulated quadrupole moment Q of −543 mb (Stone, IAEA, INDC(NDS)-0833, 2021). A site's number counts its element's sites in the structure's order.", "The isomer shift is against InSb, from the density at the nucleus by a straight line that is fitted to the measured shifts of 16 sites. In our tests that line put InSb itself at +0.47 mm/s, and not at zero. How well it ranks similar crystals hasn't been tested.", "Spin–orbit coupling is left out, which can move the gradients at and beside Sb and Te. In our tests it moved some heavy elements' by next to nothing, and Bi's in Bi₂Se₃ by over half."], "caution": "Some of these results are doubtful; see the notes after them.", "structure": {"cell": {"a": 7.562, "b": 13.111, "c": 7.562, "beta": 109.45}, "sites": [["Y", "4i", 0.2449, 0, 0.7525], ["Y", "8j", 0.2456, 0.1696, 0.2462], ["Sb", "2a", 0, 0, 0], ["Sb", "4g", 0, 0.3356, 0], ["Sb", "4h", 0, 0.1672, 0.5], ["Te", "2d", 0, 0.5, 0.5]], "relaxed_in": "r²SCAN+rVV10", "starting_structure": "a calculated one from the Alexandria database"}, "values": {"sites": {"Sb1": {"isomer_shift_mm_per_s": 1.58, "quadrupole_coupling_mm_per_s": 1.27, "Vzz_1e21_V_per_m2": -2.89, "asymmetry": 0.48, "Vzz_axis": "towards a neighbouring Y"}, "Sb2": {"isomer_shift_mm_per_s": 1.58, "quadrupole_coupling_mm_per_s": -0.61, "Vzz_1e21_V_per_m2": 1.39, "asymmetry": 0.17, "Vzz_axis": "at 82° to its shortest bond (to Y)"}, "Sb3": {"isomer_shift_mm_per_s": 1.58, "quadrupole_coupling_mm_per_s": 0.33, "Vzz_1e21_V_per_m2": -0.75, "asymmetry": 0.24, "Vzz_axis": "at 53° to its shortest bond (to Y)"}}, "mean_isomer_shift_mm_per_s": 1.58}, "ground_state": {"method": "r²SCAN+rVV10", "program": "dft", "energy_above_hull_meV_per_atom": 0, "magnetic_order": "none"}, "notes_on_the_results": {"notes": ["At Sb2, a coarser mesh of k-points changes the quadrupole coupling by 0.03 mm/s.", "At Sb3, a coarser mesh of k-points changes the quadrupole coupling by 0.03 mm/s.", "By Löwdin's projections, Sb1's valence shell holds 1.52 s and 4.02 p electrons, of which the p orbital along the axis of Vzz holds 1.35 electrons, and the two across it 1.34 each on average; Sb2's valence shell holds 1.52 s and 4.02 p electrons, of which the p orbital along the axis of Vzz holds 1.34 electrons, and the two across it 1.34 each on average; Sb3's valence shell holds 1.53 s and 4.03 p electrons, of which the p orbital along the axis of Vzz holds 1.34 electrons, and the two across it 1.35 each on average. These counts move charge from anions to cations, so they compare only between sites with like neighbours, and to about 0.03 electron. In our tests an imbalance of under 0.2 electron followed the gradient poorly. In a few test crystals an s electron was worth about −19 mm/s of shift, and a p electron +1."]}, "run_times": {"this_property": ["r²SCAN+rVV10 single point with electric field gradients, 2 runs (12 atoms): 18 s (294 k-points) and 32 s (576 k-points) on 16 vCPUs (AMD EPYC).", "r²SCAN+rVV10 single point (12 atoms, 294 k-points): 22 s on 16 vCPUs (AMD EPYC).", "Together these used 19 vCPU-minutes."]}}